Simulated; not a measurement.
{"formula": "Ga2Sn2S5", "space_group": "Pna2_1", "property": "relaxed structure and ground state", "method": {"name": "r²SCAN0", "program": "dft", "in_general": "The crystal is relaxed with density functional theory in a plane-wave PAW code, using r²SCAN0, a hybrid of r²SCAN with a quarter of exact exchange, with spin. DFT starts from a learned potential's guess (PET-MAD or PET-OMat) where that lies near the starting structure, and from the starting structure too where the guess goes far. A few collinear magnetic orders are tried wherever a moment survives, and the relaxation keeps the starting symmetry unless such an order lowers it. All this is at 0 K, for perfectly ordered crystals, without zero-point energy, spin–orbit coupling, a Hubbard U or long-range dispersion forces. Here r²SCAN relaxes each crystal first and searches its magnetic orders. r²SCAN0 then relaxes it again on a coarser k-mesh, and its energy is corrected to the usual mesh by the change that r²SCAN shows between the two. In HSE06, where we tested it, that leaves an error of about 2 meV per atom in an insulator, and up to 20 in a metal. Where both functionals give a crystal no moments and a gap of over 0.15 eV, and r²SCAN shows that the coarser mesh displaces its structure, that is corrected in the same way.", "caveats": ["Here k is in the reciprocal axes of the conventional cell. r²SCAN0 is meant for wide gaps. In our tests, those that it put under 5 eV were 0.8 eV too wide on average."]}, "values": {"volume_Å3_per_atom": 24.11, "density_g_per_cm3": 4.11, "formation_energy_eV_per_atom": -0.712, "band_gap_eV": 3.23, "least_direct_gap_eV": 3.29, "magnetic_order": "none"}, "structure": {"cell": {"a": 12.517, "b": 6.309, "c": 10.989}, "sites": [["Ga", "4a", 0.1814, 0.1581, 0], ["Ga", "4a", 0.2298, 0.649, 0.1662], ["Sn", "4a", 0.0238, 0.4466, 0.5276], ["Sn", "4a", 0.0357, 0.05, 0.294], ["S", "4a", 0.0062, 0.1467, 0.059], ["S", "4a", 0.0587, 0.6489, 0.24], ["S", "4a", 0.1741, 0.986, 0.8159], ["S", "4a", 0.2141, 0.4921, 0.642], ["S", "4a", 0.229, 0.4975, 0.9814]], "relaxed_in": "r²SCAN0", "starting_structure": "a measured one from the Crystallography Open Database", "before_relaxation": {"space_group": "Pna2_1", "cell": {"a": 12.41, "b": 6.22, "c": 10.88}, "sites": [["Ga", "4a", 0.1804, 0.145, 0], ["Ga", "4a", 0.2321, 0.6374, 0.1695], ["Sn", "4a", 0.0212, 0.4455, 0.527], ["Sn", "4a", 0.0452, 0.0508, 0.3004], ["S", "4a", 0.0031, 0.138, 0.0578], ["S", "4a", 0.0595, 0.6377, 0.246], ["S", "4a", 0.1711, 0.964, 0.8156], ["S", "4a", 0.2142, 0.4879, 0.6471], ["S", "4a", 0.2271, 0.4934, 0.9778]]}}, "measured": ["Measured at an unlisted temperature: a = 12.410 Å, b = 6.220 Å and c = 10.880 Å (Acta Crystallographica C 39, 814, 1983; COD 2020143). The relaxed volume is 3.3% larger. In the measured cell, the relaxed fractional coordinates put every atom within 0.15 Å of its measured place."], "notes_on_the_results": {"notes": ["Relaxed Ga₂Sn₂S₅: space group Pna2_1, 36 atoms in the primitive cell, 24.11 Å³ per atom, 4.11 g/cm³", "Neighbours: Ga1 and Ga2 have 4 S at 2.23 to 2.30 Å [GaS₄ tetrahedron, angles 101 to 118°]. Sn1 and Sn2 have 4 S (3 at 2.62 to 2.71 and 1 at 3.21 to 3.22 Å) [SnS₄, all to one side, with angles of 74 to 160°; more S from 3.44 Å]. S1 has 1 Ga at 2.29 Å and 3 Sn (1 at 2.62, 1 at 2.68 and 1 at 3.21 Å). S2 has 1 Ga at 2.29 Å and 2 Sn at 2.62 Å. S3 and S4 have 2 Ga at 2.28 to 2.30 Å (110 to 114° apart) and 1 Sn at 2.65 to 2.71 Å. S5 has 2 Ga at 2.23 and 2.24 Å (109° apart) and 1 Sn at 3.22 Å. The shortest Ga–Sn distance is 3.57 Å, Sn–Sn 3.59 Å and Ga–Ga 3.65 Å.", "Formation energy: −0.712 eV per atom, from α-Ga (space group Cmce), grey Sn (space group Fd-3m) and orthorhombic S₈ (space group Fddd).", "Magnetism: no moments.", "r²SCAN had relaxed the crystal to 24.22 Å³ per atom.", "Band gap (r²SCAN0): 3.23 eV, indirect, from a point near k = (0, 0.15, 0) to a point near k = (0.39, 0.32, 0.04). At their nearest, the two edges' k-points lie 0.26 Å⁻¹ apart. The least direct gap is 3.29 eV, at a point near k = (0, 0.27, 0). On this structure r²SCAN's gap is 2.04 eV, and its least direct gap is 2.12 eV. Here k is in the reciprocal axes of the conventional cell. r²SCAN0 is meant for wide gaps. In our tests, those that it put under 5 eV were 0.8 eV too wide on average."]}, "run_times": {"this_calculation": ["The learned potential PET-MAD, first guess at the structure, which DFT may not use (36 atoms): 17 s on 4 vCPUs (AMD EPYC).", "r²SCAN single point, 3 runs (36 atoms): from 21 s (12 k-points, spin-polarised) to 23 s (54 k-points) on 16 vCPUs (AMD EPYC), summing to 66 s.", "r²SCAN single point (36 atoms, 12 k-points): 42 s on 4 vCPUs (Intel Xeon).", "r²SCAN relaxation (36 atoms, 12 k-points, 6 steps): 23 s on 16 vCPUs (AMD EPYC).", "r²SCAN0 relaxation (36 atoms, 12 k-points, 7 steps): 4.3 min on 32 vCPUs (AMD EPYC).", "r²SCAN single point with band energies, 4 runs (36 atoms, 12 k-points): from 19 s (bands at 10 k-points) to 34 s (bands at 30 k-points) on 16 vCPUs, summing to 1.7 min.", "r²SCAN0 single point with band energies (36 atoms, 8 k-points, bands at 3 k-points): 89 s on 32 vCPUs (Intel Xeon).", "Together these used 4.0 vCPU-hours."]}}